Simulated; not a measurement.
{"subject": "Diffusion of one Sb adatom at a close-packed step of Ni(100)", "series": ["Adatoms at a close-packed step of Ni(100), in which the adatom changes", "Sb adatoms at a close-packed step of metals' fcc (100) faces, in which the substrate's metal changes"], "substrate": "The cell has Ni₈₀ and one adatom, in 10.05 × 11.51 Å at 84°, and is 23.3 Å high. It was cut from the fcc crystal (a = 3.554 Å in RPBE), with close-packed rows along x, and its lowest 40 atoms are held. The slab is the vicinal (9 1 1) face, whose straight steps have no kinks and lie only four or five rows apart. In RPBE the slab's moments of over 0.3 μB are all parallel. The clean slab was relaxed in each semilocal method, also from one random shake, which found nothing lower by over 0.02 eV. No other reconstruction was tried, whatever the real face does.", "method": {"RPBE": "Plane-wave PAW in the DFT code, with a cutoff of 420 eV (the middle of a smooth one), 3 × 3 k-points centred on Γ, Gaussian smearing of 0.15 eV extrapolated to zero, and a dipole correction. Spin is collinear, with a free moment. Each site and saddle is converged to 0.03 eV/Å on DFT's own forces, and each saddle's DFT curvature along its path is negative or nearly zero, unless a doubt says otherwise. Forces had an SCF tolerance of 1e-6 eV an atom, which is looser than the default. Each energy had the default, and the program's search for lower electronic states. In a magnetic slab that search keeps the order of the slab's moments.", "r²SCAN+rVV10": "Converged in the same way at its own lattice constant (-2.5%), with a cutoff of 510 eV. Its points began at RPBE's, and it had no search of its own for other sites or paths.", "search": "The learned potential PET-OMat-S v1.0.0, corrected to this case's 26 RPBE points, proposed the structures. From 18 unlike places it found 4 sites and traced 6 paths between sites, and 1 exchange with one surface atom, of which DFT followed the lowest if it came within about 0.6 eV of the hops. Every energy here is DFT's, but which sites a saddle joins, and the stability of each point in other directions, rest on that corrected potential.", "left_out": "The energies have no zero-point or thermal part, and no spin–orbit coupling. The cell is neutral, and the surface has no defects but those named."}, "known_errors": ["Against 5 measured barriers along steps, r²SCAN+rVV10's median error is 35% (0.27 eV), and against 10 measured Ehrlich–Schwoebel barriers it is 0.15 eV (120% of their mean size), with 0.68 eV the worst. PBEsol's are 39% and 136%, and RPBE's 30% and 98%. Always guessing the median measured value would err by 18% and 0.05 eV (44%), so both miss our marks. It was noticed afterwards that one measured descent probably counts from a trap at the step's brink. Counted so, r²SCAN+rVV10's median error falls to 0.10 eV (85%), which still misses. Real steps have kinks, at which descent can be easier. On flat faces, mostly of metals, r²SCAN+rVV10's barriers have a median error of 26% against 87 measurements, which misses our mark of 20%.", "Against 26 measured adsorption energies of metal atoms, nearly all on metals, r²SCAN+rVV10's median error is 26% (0.53 eV; always guessing the measured median gives 15%), and it binds too strongly in 21. That misses our mark of 10%.", "A harder search from other starts, begun on another potential, was made for 7 random cases of this sort (1 slower one had not ended, and may do worse). It changed none of 27 barriers by over 0.03 eV, and 1 more had a value in only one of the searches. Rearranged structures are only met by chance, and it met one over 0.1 eV below the usual search's lowest in none of those cases.", "In 4 random cases at steps, one more layer with a finer k-mesh and more vacuum changed barriers by a mean of 0.02 eV (4% of their mean size) and at most 0.05 eV, and adsorption energies by a mean of 0.01 eV (1% or less of their mean size) and at most 0.01 eV. It changed one case's Ehrlich–Schwoebel barriers by more, from +0.09 to -0.06 eV by a hop, and from -0.07 to -0.16 by exchange. Wider terraces weren't tried. "], "meanings": "An adsorption energy is from the clean slab and the free atom, and is negative where the atom binds. The terrace's hop runs along the step, between the first and second rows behind the edge's own. A barrier for descending counts from the lowest site at the brink, or from the terrace's if the brink has none. An Ehrlich–Schwoebel barrier is the descent's saddle less that of the terrace's hop. In an exchange the adatom takes the place of an atom of the edge, and pushes it out to the step's foot. Exchange on the terrace and along the foot isn't covered, though on some (100) faces it is the terrace's easier move.", "energies_eV": {"barrier for hopping on the terrace": {"RPBE": 0.745, "r²SCAN+rVV10": 0.812}, "barrier for hopping along the step's foot": {"RPBE": 0.36, "r²SCAN+rVV10": 0.475}, "barrier for descending by a hop": {"RPBE": 1.064, "r²SCAN+rVV10": 1.3}, "Ehrlich–Schwoebel barrier, by a hop": {"RPBE": 0.38, "r²SCAN+rVV10": 0.634}, "barrier for descending by exchange": {"RPBE": 0.889, "r²SCAN+rVV10": 0.984}, "Ehrlich–Schwoebel barrier, by exchange": {"RPBE": 0.205, "r²SCAN+rVV10": 0.319}, "energy at the step's foot, from the terrace": {"RPBE": -0.203, "r²SCAN+rVV10": -0.245}, "adsorption energy at the step's foot": {"RPBE": -4.194, "r²SCAN+rVV10": -5.041}}, "rates_per_second": {"about": "At 25, 100, 250 and 400 °C, for crossing one copy of that saddle from the site that its barrier counts from, by transition-state theory with no tunnelling or recrossing. Every method takes RPBE's prefactors, which treat the adatom alone, on a held slab, as a quantum harmonic oscillator. The prefactors haven't been checked against measurements, and an error of 0.1 eV in a barrier changes a rate 49-fold at 25 °C and 5.6-fold at 400 °C.", "hopping on the terrace": {"prefactor": "2.4e12, 2.4e12, 2.4e12, 2.4e12 (from vibrations of 2.7, 2.7 and 4.5 THz at the site, and 2.8 and 5.0 THz across the saddle)", "RPBE": "6.2e-1, 2.1e2, 1.6e5, 6.5e6", "r²SCAN+rVV10": "4.6e-2, 2.6e1, 3.7e4, 2.0e6"}, "hopping along the step's foot": {"prefactor": "2.5e12, 2.5e12, 2.4e12, 2.4e12 (from vibrations of 2.3, 3.2 and 4.0 THz at the site, and 2.8 and 4.3 THz across the saddle)", "RPBE": "2.0e6, 3.4e7, 8.3e8, 4.9e9", "r²SCAN+rVV10": "2.3e4, 9.4e5, 6.5e7, 6.8e8"}, "descending by a hop": {"prefactor": "2.4e12, 2.4e12, 2.4e12, 2.4e12 (from vibrations of 2.7, 2.7 and 4.5 THz at the site, and 2.7 and 4.9 THz across the saddle)", "RPBE": "2.5e-6, 1.0e-2, 1.3e2, 2.6e4", "r²SCAN+rVV10": "2.5e-10, 6.6e-6, 7.1e-1, 4.4e2"}, "descending by exchange": {"prefactor": "2.4e12, 2.4e12, 2.4e12, 2.4e12 (assumed to be that for hopping on the terrace, so these rates may be tenfold off or more)", "RPBE": "2.3e-3, 2.4e0, 6.7e3, 5.4e5", "r²SCAN+rVV10": "5.7e-5, 1.3e-1, 8.1e2, 1.0e5"}}, "sites_and_saddles_in_RPBE": {"terrace site": {"nearest_neighbours_A": "2 Ni at 2.54, 2 Ni at 2.55", "distance_beyond_the_edge's_row_A": -3.72, "height_over_the_edge's_row_A": 1.89, "most_displaced_atom_of_the_slab": "Ni, by 0.06 Å", "adatom's_Bader_charge_e": 0.16, "adatom's_Hirshfeld_moment_muB_along_the_top_layer's": -0.04, "change_in_the_work_function_eV": -0.05, "atoms_around_the_adatom_A": "Sb 0.00 0.00 0.00; Ni -1.28 -0.99 -1.96; Ni 1.28 1.53 -1.58; Ni 1.28 -0.99 -1.96; Ni -1.28 1.53 -1.58; Ni 0.00 0.54 -3.51"}, "saddle on the terrace": {"energy_over_the_terrace_site_eV": 0.745, "nearest_neighbours_A": "2 Ni at 2.41", "distance_beyond_the_edge's_row_A": -3.71, "height_over_the_edge's_row_A": 2.05, "most_displaced_atom_of_the_slab": "Ni, by 0.07 Å", "adatom's_Bader_charge_e": 0.19, "adatom's_Hirshfeld_moment_muB_along_the_top_layer's": -0.01, "change_in_the_work_function_eV": -0.1, "adatom's_rough_share_of_the_motion_along_the_path": 0.94, "atoms_around_the_adatom_A": "Sb 0.00 0.00 0.00; Ni 0.00 -1.00 -2.20; Ni 0.00 1.61 -1.80; Ni -2.49 -0.94 -2.12; Ni 2.49 -0.94 -2.12; Ni 2.49 1.53 -1.75; Ni -2.49 1.53 -1.75; Ni 1.27 0.56 -3.68; Ni -1.27 0.56 -3.68"}, "site at the brink": {"energy_over_the_terrace_site_eV": 0.061, "nearest_neighbours_A": "2 Ni at 2.55, 2 Ni at 2.56", "distance_beyond_the_edge's_row_A": -1.2, "height_over_the_edge's_row_A": 1.87, "most_displaced_atom_of_the_slab": "Ni, by 0.06 Å", "adatom's_Bader_charge_e": 0.14, "adatom's_Hirshfeld_moment_muB_along_the_top_layer's": -0.03, "change_in_the_work_function_eV": 0.0, "atoms_around_the_adatom_A": "Sb 0.00 0.00 0.00; Ni 1.28 -1.01 -1.96; Ni -1.28 -1.01 -1.96; Ni -1.28 1.50 -1.64; Ni 1.28 1.50 -1.64; Ni 0.00 0.52 -3.52"}, "saddle of the descent by a hop": {"energy_over_the_terrace_site_eV": 1.125, "nearest_neighbours_A": "2 Ni at 2.40", "distance_beyond_the_edge's_row_A": 0.73, "height_over_the_edge's_row_A": 1.92, "most_displaced_atom_of_the_slab": "Ni, by 0.05 Å", "adatom's_Bader_charge_e": 0.18, "adatom's_Hirshfeld_moment_muB_along_the_top_layer's": 0.03, "change_in_the_work_function_eV": -0.05, "adatom's_rough_share_of_the_motion_along_the_path": 0.98, "atoms_around_the_adatom_A": "Sb 0.00 0.00 0.00; Ni -1.30 -0.42 -1.98; Ni 1.30 -0.42 -1.98; Ni 0.00 1.17 -3.38; Ni -1.26 -2.87 -2.34; Ni 1.26 -2.87 -2.34; Ni 0.00 -1.36 -3.86"}, "saddle of the descent by exchange": {"energy_over_the_terrace_site_eV": 0.95, "nearest_neighbours_A": "1 Ni at 2.45, 1 Ni at 2.48, 1 Ni at 2.55, 1 Ni at 2.89", "distance_beyond_the_edge's_row_A": -0.69, "height_over_the_edge's_row_A": 1.43, "most_displaced_atom_of_the_slab": "Ni, by 1.43 Å, with its neighbours 1 Ni at 2.32, 1 Ni at 2.34, 1 Sb at 2.48, 1 Ni at 2.71 Å", "adatom's_Bader_charge_e": 0.13, "adatom's_Hirshfeld_moment_muB_along_the_top_layer's": -0.02, "change_in_the_work_function_eV": -0.07, "adatom's_rough_share_of_the_motion_along_the_path": 0.48, "atoms_around_the_adatom_A": "Sb 0.00 0.00 0.00; Ni -0.64 -1.69 -1.65; Ni -0.56 2.26 -0.86; Ni 1.97 1.01 -1.27; Ni 1.90 -1.50 -1.59; Ni 0.67 -0.03 -3.11; Ni -2.90 0.96 -1.27; Ni -1.80 -0.05 -3.14; Ni 0.74 2.47 -2.80; Ni -3.10 -1.54 -1.65; Ni -1.81 2.46 -2.80"}, "site at the step's foot": {"energy_over_the_terrace_site_eV": -0.203, "nearest_neighbours_A": "2 Ni at 2.60, 2 Ni at 2.61, 1 Ni at 2.62", "distance_beyond_the_edge's_row_A": 2.6, "height_over_the_edge's_row_A": 0.24, "most_displaced_atom_of_the_slab": "Ni, by 0.06 Å", "adatom's_Bader_charge_e": 0.17, "adatom's_Hirshfeld_moment_muB_along_the_top_layer's": -0.02, "change_in_the_work_function_eV": -0.04, "atoms_around_the_adatom_A": "Sb 0.00 0.00 0.00; Ni 1.26 1.52 -1.69; Ni -1.27 1.52 -1.68; Ni 0.00 -2.54 -0.61; Ni 1.29 -0.97 -2.05; Ni -1.30 -0.97 -2.05; Ni 2.52 -2.53 -0.63; Ni -2.53 -2.53 -0.63; Ni 0.00 0.53 -3.63"}, "saddle along the step's foot": {"energy_over_the_terrace_site_eV": 0.157, "nearest_neighbours_A": "1 Ni at 2.49, 1 Ni at 2.59, 2 Ni at 2.63", "distance_beyond_the_edge's_row_A": 2.32, "height_over_the_edge's_row_A": 0.5, "most_displaced_atom_of_the_slab": "Ni, by 0.16 Å", "adatom's_Bader_charge_e": 0.17, "adatom's_Hirshfeld_moment_muB_along_the_top_layer's": -0.03, "change_in_the_work_function_eV": -0.02, "adatom's_rough_share_of_the_motion_along_the_path": 0.91, "atoms_around_the_adatom_A": "Sb 0.00 0.00 0.00; Ni -0.01 -0.68 -2.40; Ni -0.01 1.79 -1.87; Ni 1.25 -2.16 -0.82; Ni -1.27 -2.16 -0.82; Ni 2.52 -0.63 -2.25; Ni -2.54 -0.63 -2.25; Ni 2.50 1.83 -1.94; Ni -2.52 1.83 -1.94; Ni 1.25 0.85 -3.85; Ni -1.27 0.85 -3.85; Ni -0.01 -3.16 -2.70"}}, "clean_surface": {"work_function_eV": {"RPBE": 4.63, "r²SCAN+rVV10": 4.88}, "largest_Hirshfeld_moment_of_an_atom_muB": {"RPBE": 0.78, "r²SCAN+rVV10": 0.92}}, "free_atom": {"moment_muB": {"RPBE": 3.0, "r²SCAN+rVV10": 3.0}}, "run_times": ["r²SCAN+rVV10 relaxation of a bulk metal in the DFT code (1 atoms): 9 s on 8 vCPUs (AMD EPYC).", "r²SCAN+rVV10 relaxation of a clean slab (80 atoms): 1,338 s on 16 vCPUs (Intel Xeon).", "RPBE relaxation of a bulk metal in the DFT code (1 atoms): 8 s on 8 vCPUs (AMD EPYC).", "RPBE relaxation of a clean slab, 2 runs (80 atoms): 109 to 387 s each on 16 vCPUs (Intel Xeon 6975P-C).", "search for sites and paths on the learned potential PET-OMat-S v1.0.0 (81 atoms): 183 s on 8 vCPUs (AMD EPYC).", "RPBE single points that steer the search in the DFT code, 5 runs (81 atoms): 10 to 21 s each on one H100.", "search for sites and paths on the learned potential PET-OMat-S v1.0.0, corrected to the DFT points so far, 2 runs (81 atoms): 175 to 236 s each on 8 vCPUs (AMD EPYC, Intel Xeon).", "RPBE points that settle a minimum, and its search for lower states, in the DFT code, 3 runs (81 atoms): 25 to 30 s each on one H100.", "RPBE points that settle a saddle, and its search for lower states, in the DFT code, 4 runs (81 atoms): 28 to 59 s each on one H100.", "RPBE single point of a clean slab, with the search for lower states, in the DFT code (80 atoms): 491 s on 16 vCPUs (AMD EPYC 9755).", "RPBE states of a free atom in the DFT code (1 atoms): 14 s on 8 vCPUs (AMD EPYC).", "RPBE single points for the adatom's vibrations in the DFT code, 6 runs (81 atoms): 27 to 35 s each on one H100.", "r²SCAN+rVV10 single point of a clean slab, with the search for lower states, in the DFT code (80 atoms): 1,713 s on 16 vCPUs (Intel Xeon).", "r²SCAN+rVV10 states of a free atom in the DFT code (1 atoms): 122 s on 8 vCPUs (AMD EPYC).", "r²SCAN+rVV10 points that settle a minimum, and its search for lower states, in the DFT code, 3 runs (81 atoms): 44 to 72 s each on one H100.", "r²SCAN+rVV10 points that settle a saddle, and its search for lower states, in the DFT code, 4 runs (81 atoms): 56 to 75 s each on one H100."]}